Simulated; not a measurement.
{"material": "amorphous Si₆₉Zr₁₅Y₉B₇ oxide", "family": "silicate glasses and oxynitrides", "design": {"base": "Si", "second": "B", "second_percent": 7, "third": "Y", "third_percent": 9, "fourth": "Zr", "fourth_percent": 15, "nitrogen": 0}, "nominal_atomic_percent": {"B": 2.4, "O": 65.75, "Si": 23.63, "Y": 3.08, "Zr": 5.14}, "method": "One cell of this glass, which learned potentials quenched from the melt and DFT then relaxed. One cell's values scatter about the glass's. Springs kept the hot anions from pairing. So fast a quench leaves more disorder than a real glass has, and the composition may really crystallise or unmix. VASP then calculated the cells in r²SCAN+rVV10 at one k-point, without spin. A cell counts as relaxed if no force is over 0.15 eV/Å. A learned potential proposes how the ions follow a strain or a field, and directions in which it slides are pinned. That can leave one cell's modulus a fifth too high. The moduli are Voigt's averages, an upper bound. Neighbours are counted within 1.32 times the cation's usual distance to its three nearest anions, and their means are over the cations. The mean bond length averages each kind of bond's median. The formation energy is from the elements' crystals and molecules, whose runs had their own cutoff and k-meshes, with no correction. The electrons' responses are plain r²SCAN's. The spectrum is of independent electrons on a finer mesh, with the empty bands raised by HSE06's shift. Tauc's line is fitted where α is 30,000 to 200,000 per cm, and no gap is given where it ends well below the cells' lowest transitions. The index is at 633 nm, from ε∞ in a finite field, with that spectrum's dispersion.", "check_against_measurements": {"summary": "Against measurements on dense films and bulk glasses of oxides and oxynitrides, this method's mean error, and its root-mean-square error in a change, were: density 1% low and 5% (45 cases); Young's modulus 18% low and 21% (29 cases); index 1% high and 3% (34 cases); dielectric constant κ 3% low and 37% (76 cases); Tauc gap 13% low and 23% (31 cases, and 1 with no value). Over amorphous materials of all sorts, they were 1% high and 2% for 50 bond lengths, and 1% high and 13% for 53 coordination numbers. No formation energy or thermal conductivity was compared.", "properties": {"density": {"bar": "met", "least_change_taken_as_resolved": "12%"}, "Young's modulus": {"bar": "missed, with an error in a change of 21% (23% among films), against a bar of 11% and 64% for predicting no change", "least_change_taken_as_resolved": "26%"}, "refractive index": {"bar": "missed, with an error in a change of 4.1% among films, against a bar of 3.5% and 19% for predicting no change", "least_change_taken_as_resolved": "7%"}, "dielectric constant κ": {"bar": "missed, with an error in a change of 37% (45% among films), against a bar of 15% and 90% for predicting no change", "least_change_taken_as_resolved": "45%"}, "Tauc gap": {"bar": "missed, with an error in a change of 23%, against a bar of 9% and 39% for predicting no change", "least_change_taken_as_resolved": "26%"}, "mean bond length": {"bar": "missed, with an error in a change of 2.7% among films, against a bar of 2% and 22% for predicting no change", "least_change_taken_as_resolved": "4%"}, "mean coordination number": {"bar": "missed, with an error in a change of 13% (15% among films), against a bar of 10% and 69% for predicting no change", "least_change_taken_as_resolved": "17%"}}}, "atoms_in_the_cell": {"B": 2, "O": 67, "Si": 24, "Y": 4, "Zr": 5}, "density_g_per_cm3": 3.035, "youngs_modulus_gpa": 68.316, "mean_coordination": 4.314, "mean_bond_length_angstrom": 1.788, "formation_energy_ev_per_atom": -3.135, "static_dielectric_constant": 6.593, "refractive_index": 1.631, "tauc_gap_ev": 6.059, "bulk_modulus_gpa": 54.641, "shear_modulus_gpa": 26.446, "electronic_dielectric_constant": 2.615, "hse06_gap_between_levels_at_gamma_ev": 5.768, "failures": [], "structure_from_the_learned_potential": {"cubic_cell_side_angstrom": 11.23, "positions_angstrom": {"B": [[5.934, 2.706, 4.336], [8.7, 7.087, 8.744]], "O": [[3.328, 1.551, 9.211], [1.01, 10.288, 0.038], [6.283, 8.873, 6.794], [0.868, 1.605, 11.202], [6.191, 2.644, 8.342], [2.307, 8.845, 7.627], [10.262, 9.658, 1.733], [7.536, 0.106, 8.83], [6.982, 9.691, 0.099], [6.727, 1.662, 3.986], [3.784, 7.141, 8.703], [5.923, 3.906, 3.646], [8.289, 1.448, 1.839], [2.882, 5.261, 2.233], [2.794, 9.392, 4.292], [5.286, 5.105, 9.497], [3.749, 0.552, 3.732], [7.235, 8.35, 2.967], [5.62, 1.575, 10.764], [7.988, 4.667, 10.232], [4.377, 5.58, 5.966], [9.649, 10.575, 10.539], [3.863, 6.458, 0.073], [2.46, 6.752, 4.513], [0.48, 4.254, 2.786], [2.238, 4.182, 5.327], [8.254, 2.281, 9.747], [1.943, 1.995, 6.997], [9.589, 3.89, 8.162], [1.301, 3.266, 9.178], [10.811, 8.17, 10.972], [0.694, 8.138, 3.206], [10.812, 0.271, 8.0], [7.269, 4.551, 6.455], [10.404, 3.569, 10.702], [11.103, 3.135, 5.821], [9.422, 5.401, 5.525], [9.594, 7.139, 2.496], [9.85, 6.493, 9.194], [8.759, 10.072, 6.259], [1.568, 1.687, 4.531], [8.218, 8.226, 9.409], [0.084, 10.624, 5.356], [10.738, 8.796, 8.387], [5.18, 2.654, 5.47], [8.244, 1.766, 6.945], [7.701, 5.556, 2.554], [1.984, 6.226, 6.967], [3.577, 3.796, 7.896], [1.591, 4.062, 0.411], [8.113, 6.705, 7.609], [8.91, 3.044, 4.032], [4.697, 10.609, 9.519], [2.708, 2.712, 2.429], [5.455, 9.915, 4.423], [3.295, 0.456, 0.286], [5.258, 6.188, 2.327], [3.665, 10.756, 6.27], [7.353, 6.962, 5.131], [9.067, 0.432, 4.187], [6.031, 4.053, 1.026], [1.565, 0.38, 2.227], [3.15, 7.834, 2.217], [7.701, 7.204, 0.568], [1.229, 6.988, 9.316], [5.799, 7.702, 10.011], [9.581, 9.087, 4.168]], "Si": [[9.78, 10.483, 5.031], [1.72, 0.388, 0.614], [4.297, 0.717, 10.253], [1.863, 4.049, 2.013], [8.272, 1.638, 3.423], [2.799, 5.681, 5.672], [8.016, 5.986, 6.168], [1.42, 2.828, 5.646], [3.79, 6.452, 1.688], [10.404, 8.54, 2.888], [7.48, 1.638, 8.34], [2.432, 1.325, 3.221], [7.163, 8.266, 10.697], [2.566, 2.682, 8.37], [10.991, 7.621, 9.468], [2.282, 8.054, 3.576], [3.986, 10.475, 4.693], [4.686, 6.541, 9.926], [6.189, 4.863, 2.396], [9.171, 3.733, 9.684], [7.914, 7.196, 2.169], [0.732, 3.118, 10.675], [2.252, 7.311, 8.116], [10.725, 9.728, 0.175]], "Y": [[4.583, 9.361, 7.853], [1.4, 10.811, 6.943], [9.835, 4.926, 3.395], [7.72, 0.395, 0.027]], "Zr": [[9.232, 3.368, 6.279], [6.292, 3.604, 10.367], [5.26, 4.016, 6.858], [9.397, 10.336, 8.317], [7.1, 8.967, 5.057]]}}, "structure_relaxed_by_dft": {"cubic_cell_side_angstrom": 11.217, "positions_angstrom": {"B": [[5.91, 2.716, 4.345], [8.682, 7.077, 8.729]], "O": [[3.326, 1.583, 9.228], [1.007, 10.252, 0.054], [6.271, 8.822, 6.759], [0.847, 1.585, 11.191], [6.174, 2.626, 8.337], [2.298, 8.846, 7.625], [10.234, 9.645, 1.744], [7.525, 0.09, 8.826], [6.964, 9.683, 0.099], [6.703, 1.668, 3.996], [3.773, 7.129, 8.684], [5.916, 3.916, 3.651], [8.27, 1.472, 1.839], [2.893, 5.259, 2.222], [2.797, 9.397, 4.286], [5.299, 5.097, 9.44], [3.762, 0.562, 3.712], [7.253, 8.35, 2.945], [5.614, 1.561, 10.768], [7.965, 4.651, 10.252], [4.395, 5.599, 5.97], [9.636, 10.553, 10.531], [3.883, 6.434, 0.061], [2.485, 6.754, 4.491], [0.493, 4.245, 2.79], [2.265, 4.187, 5.308], [8.238, 2.27, 9.735], [1.955, 2.003, 6.989], [9.571, 3.886, 8.165], [1.27, 3.252, 9.163], [10.785, 8.142, 10.972], [0.698, 8.14, 3.212], [10.827, 0.259, 7.995], [7.263, 4.537, 6.455], [10.382, 3.559, 10.715], [11.109, 3.16, 5.812], [9.413, 5.392, 5.517], [9.594, 7.12, 2.493], [9.818, 6.466, 9.2], [8.751, 10.064, 6.267], [1.581, 1.688, 4.531], [8.207, 8.229, 9.386], [0.082, 10.638, 5.338], [10.705, 8.759, 8.379], [5.151, 2.676, 5.484], [8.24, 1.752, 6.934], [7.695, 5.543, 2.537], [1.975, 6.233, 6.94], [3.552, 3.83, 7.904], [1.603, 4.041, 0.404], [8.1, 6.698, 7.59], [8.899, 3.031, 4.045], [4.669, 10.6, 9.496], [2.718, 2.71, 2.422], [5.466, 9.909, 4.386], [3.282, 0.447, 0.297], [5.256, 6.208, 2.337], [3.692, 10.753, 6.257], [7.335, 6.938, 5.1], [9.024, 0.412, 4.176], [5.986, 4.064, 1.025], [1.55, 0.381, 2.239], [3.138, 7.842, 2.189], [7.708, 7.195, 0.549], [1.223, 6.968, 9.307], [5.799, 7.693, 9.979], [9.576, 9.062, 4.185]], "Si": [[9.762, 10.474, 5.033], [1.706, 0.374, 0.624], [4.285, 0.717, 10.252], [1.875, 4.047, 2.008], [8.244, 1.638, 3.428], [2.815, 5.689, 5.657], [8.0, 5.976, 6.151], [1.437, 2.839, 5.637], [3.792, 6.457, 1.676], [10.392, 8.523, 2.894], [7.466, 1.622, 8.327], [2.436, 1.327, 3.215], [7.156, 8.264, 10.674], [2.556, 2.694, 8.369], [10.966, 7.589, 9.467], [2.289, 8.059, 3.562], [4.001, 10.473, 4.675], [4.69, 6.528, 9.892], [6.172, 4.87, 2.4], [9.154, 3.724, 9.69], [7.919, 7.18, 2.151], [0.721, 3.102, 10.668], [2.239, 7.305, 8.104], [10.705, 9.701, 0.185]], "Y": [[4.591, 9.344, 7.836], [1.42, 10.81, 6.914], [9.832, 4.9, 3.386], [7.709, 0.393, 0.048]], "Zr": [[9.233, 3.361, 6.283], [6.268, 3.591, 10.362], [5.254, 4.03, 6.883], [9.392, 10.317, 8.317], [7.101, 8.951, 5.03]]}}, "run_times": ["melt and quench on the learned potential PET-MAD-S 1.6 (with VASP's single points, to correct its pressure), 6 runs (100 to 102 atoms): 5,758 to 8,012 s each on 4 vCPUs (AMD EPYC).", "r²SCAN+rVV10 relaxation in VASP, 6 runs (100 to 102 atoms): 337 to 1,349 s each on 16 vCPUs (AMD EPYC, Intel Xeon).", "r²SCAN response to a field in VASP, 4 runs (100 to 102 atoms): 1,146 to 2,161 s each on 16 vCPUs (AMD EPYC, Intel Xeon).", "r²SCAN+rVV10 force constants in VASP, 4 runs (100 to 102 atoms): 416 to 965 s each on 16 vCPUs (AMD EPYC, Intel Xeon).", "r²SCAN+rVV10 elastic constants in VASP, 6 runs (100 to 102 atoms): 692 to 1,207 s each on 16 vCPUs (AMD EPYC, Intel Xeon).", "HSE06 levels in VASP, 4 runs (100 to 102 atoms): 198 to 308 s each on 16 vCPUs (AMD EPYC, Intel Xeon).", "r²SCAN optical spectrum in VASP, 4 runs (100 to 102 atoms): 542 to 830 s each on 16 vCPUs (AMD EPYC, Intel Xeon).", "r²SCAN response to a field in VASP (again, by damped steps, as the Born charges had missed their sum rule), 2 runs (100 to 102 atoms): 1,642 to 3,893 s each on 16 vCPUs (AMD EPYC)."]}